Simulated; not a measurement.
{"formula": "Mg3MoN4", "space_group": "Pmn2_1", "property": "point defect", "of": {"defect": "C on N's site", "site": ["N", "4b", 0.2305, 0.6774, 0.5976]}, "method": {"name": "HSE06 supercell at one k-point, with the atoms held where r²SCAN left them after a search in PBEsol, and corrected for its size", "program": "VASP 6.6.1, with our DFT code for the band gap and the permittivities, and pydefect 0.10.1 for the correction", "known_error": "Only two deep acceptors' levels were checked, which were 0.06 and 0.13 eV deeper than measured."}, "notes": ["Each charge's spin was chosen at a k-point that splits degenerate levels, and in PBEsol unless another came close there, so a higher one may be the true one. Only the nearest neighbours are listed, so longer bonds may be left out.", "The remaining notes are on the crystal's structure and ground state.", "The gap in r²SCAN is typically 20 to 30% too narrow, by our tests."], "caution": "Some of these results are doubtful; see the notes after them.", "structure": {"cell": {"a": 6.726, "b": 5.816, "c": 5.229}, "sites": [["Mg", "2a", 0, 0.1612, 0], ["Mg", "4b", 0.2476, 0.3309, 0.4993], ["Mo", "2a", 0, 0.8293, 0.4906], ["N", "2a", 0, 0.1351, 0.5969], ["N", "2a", 0, 0.8266, 0.1381], ["N", "4b", 0.2305, 0.6774, 0.5976]], "relaxed_in": "r²SCAN", "starting_structure": "a calculated one from the Materials Project"}, "values": {"host_band_gap_eV": 4.25, "stable_charges": [1, 0, -1], "transition_levels": [{"charges": "+1/0", "above_valence_band_eV": 0.94, "below_conduction_band_eV": 3.31}, {"charges": "0/-1", "above_valence_band_eV": 1.65, "below_conduction_band_eV": 2.6}]}, "ground_state": {"method": "r²SCAN", "program": "our DFT code", "energy_above_hull_meV_per_atom": 0, "magnetic_order": "none"}, "notes_on_the_results": {"notes": ["Charges from +1 to −1 were calculated, in a supercell of 64 atoms whose images lie 10.3 Å apart. There, at one mean-value k-point, away from Γ, VASP relaxed eleven defect structures with PBEsol, and then, with r²SCAN, the best at each charge that the defect held. A relaxation stops, often at its first step in the second functional, once it is predicted to gain under 4 meV more in the first or 8 meV in the second, and that gain is counted. One that runs out of steps may have up to 50 meV left. The size correction (after Kumagai and Oba) uses a static permittivity of 8.6 to 10.8 by axis. Of three sites it is on the one that is lowest at a charge of −1, by 0.01 and 0.20 eV in PBEsol. Its other charges were started only there, and on another site its levels may differ.", "VASP then ran HSE06 on four of the defect's structures and on the perfect cell, with the atoms held. Those are the states that were stable in r²SCAN or might become so, and the hybrid hasn't tested any other charge. The valence-band top is the perfect cell's highest level, moved by r²SCAN's step from its k-point to the true top, and the gap of 4.3 eV is HSE06's by our DFT code.", "As the Fermi level rises through the gap, the defect's charge goes from +1 to 0, then −1. (+1/0) lies 0.94 eV above the valence-band top and 3.31 eV below the conduction-band bottom. (0/−1) lies 1.65 eV above the valence-band top and 2.60 eV below the conduction-band bottom.", "Counting from the valence-band top, the study from r²SCAN's energies, in the same gap, has (+1/0) at 0.98 eV; (0/−1) at 1.72 eV.", "At a charge of −1, it has 1 Mo at 1.87 Å and 3 Mg at 2.11 to 2.15 Å, where N had 1 Mo at 1.87 Å and 3 Mg at 2.10 Å. At a charge of 0, with one unpaired electron and 66% of the atoms' spin on one C and one N, it has 1 Mo at 1.92 Å and 3 Mg at 2.15 to 2.24 Å, where N had 1 Mo at 1.87 Å and 3 Mg at 2.10 Å. At a charge of +1, with two unpaired electrons and 49% of the atoms' spin on one C, it has 1 Mo at 2.01 Å and 3 Mg at 2.24 to 2.30 Å, where N had 1 Mo at 1.87 Å and 3 Mg at 2.10 Å.", "At a charge of −1, HSE06 leaves a force of 0.7 eV/Å, net of any in the perfect cell, on an atom, so that state might gain up to some tenths of an eV by relaxing.", "HSE06 often makes so wide a gap too narrow, by a few tenths of an eV or, in the widest, by over 2 eV, so levels may lie further from one edge or both than is given, and one just inside the true gap may be missed.", "The remaining notes are on the crystal's structure and ground state.", "Learned potentials relaxed some other structures of this formula and put them higher, and DFT didn't calculate them, so one may still be lower."]}, "run_times": {"this_property": ["Our DFT code, r²SCAN single point (16 atoms, 48 k-points): 7 s on 4 vCPUs (AMD EPYC 9R45).", "Our DFT code, HSE06 single point with band energies (16 atoms, 36 k-points, bands at 6 k-points): 66 s on 16 vCPUs (AMD EPYC).", "Our DFT code, r²SCAN single point with band energies (16 atoms, 108 k-points, bands at 4 k-points): 15 s on 4 vCPUs (AMD EPYC).", "Our DFT code, r²SCAN DFPT Γ-point phonons, permittivity and Born charges with their ground state (16 atoms, 48 k-points, further k-points of its own for the field's response): 91 s on 4 vCPUs (Intel Xeon 6975P-C).", "pydefect, finite-size charge corrections, 19 runs: 2 to 3 s each on 4 vCPUs (AMD EPYC), summing to 40 s.", "Its runs, timed or not, include those on the perfect crystal, and the semilocal search for the defect's structures."]}}